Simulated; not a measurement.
{"formula": "Nb6RuIr", "space_group": "Pm-3", "property": "Bader charges", "method": {"name": "r²SCAN, with Bader's analysis of the density", "program": "our DFT code", "known_error": "In our tests on over 100 crystals, our DFT code's and VASP's mean charges of an element differed by 0.01 e in the median, and by about 0.3 e at most, in perchlorates, where our DFT code's match a calculation with all the electrons."}, "notes": ["A Bader charge is not an oxidation state: in a salt it's usually smaller, and in an alloy it also counts how the atoms share the space.", "Our own script averages the atoms' charges, and gives any maximum of the density on a bond between two like atoms of a non-metal or metalloid to those atoms.", "Electrons between the atoms, as in an electride, count as an atom's unless the density has a maximum there.", "The values leave out spin–orbit coupling."], "structure": {"cell": {"a": 5.146}, "sites": [["Nb", "6f", 0.2493, 0, 0.5], ["Ru", "1a", 0, 0, 0], ["Ir", "1b", 0.5, 0.5, 0.5]], "relaxed_in": "r²SCAN", "starting_structure": "a calculated one from the Open Quantum Materials Database"}, "values": {"mean_charges_e": {"Nb": 0.68, "Ru": -1.79, "Ir": -2.27}, "mean_basin_volumes_Å3": {"Nb": 15.1, "Ru": 21.6, "Ir": 23.8}}, "ground_state": {"method": "r²SCAN", "program": "our DFT code", "energy_above_hull_meV_per_atom": 0, "magnetic_order": "none"}, "run_times": {"this_property": ["Our DFT code, r²SCAN single point with Bader charges (8 atoms, 686 k-points): 22 s on 4 vCPUs (AMD EPYC)."]}}